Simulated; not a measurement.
{"series": "N atoms in place of O in amorphous In–Ga–Zn oxides in which Zn is 1/2 of the cations", "what_changes": "how much of the rest is Ga, in place of In, and the rate of cooling where the members' names differ in it", "about": "These values are gathered from the members' own records, and the series may have further members that aren't given here. A pair of members is compared in the methods that have both. The methods disagree on it if two put it in opposite orders, each by more than any stated margin, and it's otherwise too close to tell if one is within that margin. Signs are counted likewise. A percentage is null where the mean size is within the margin. Agreement between methods doesn't show that they're right.", "quantities": [{"quantity": "the mean over sites of the level (+1/−1) from the conduction edge, in eV", "methods_and_checks": ["Plane-wave PAW DFT in our DFT code, in periodic amorphous cells of about 72 metal atoms that a learned potential quenched and r²SCAN relaxed. r²SCAN found the structures, and the hybrids are single points there. DD-PBE0 has 1/ε∞ of exact exchange, and HISS is a double range-separated hybrid. Each site is an O that was chosen at random, apart from its cell's others. \"HSE06, relaxed\" is no single point, but has each structure converged again in HSE06. At each charge DFT relaxed starting structures about the site. Where a first round of those gave a form of the wanted sort, with an even number of electrons, a learned potential proposed more. The lowest form of that sort was taken, which needn't be the lowest in the cell. Where hops were searched, it then settled, step by step, into any lower minimum that it reaches with its charge kept, either over less than 0.2 eV or, if that minimum is no hop away, by a way no higher than its lowest hop. The film wasn't annealed about it. At −1 it's the ion N³⁻ at the chosen O's site, or within 2.5 Å of it. At 0 that N has one hole, and at +1 it's bonded to a neighbouring O, wherever the two then lie. A lone N with two holes, or one that is bonded to several O, wasn't searched. A single hole counts as trapped if two atoms have at least 0.45 of its spin in r²SCAN, by Hirshfeld's moments. r²SCAN tends to spread a hole, and to distort the film too little about it. It may find none where a hybrid would, and the hybrids' single points may bind one too weakly. That, or a missed form, would make the correlation energy U too low. A formation energy has the Fermi level at the same method's conduction edge, counts N from ½N₂ and O from ½O₂ at rest, and has Kumagai and Oba's correction for a charge's images. A level (q/q′) is the Fermi level at which those charges' lowest forms tie. Unless they say otherwise, levels are counted from the same method's conduction edge in the perfect cell, with its atoms at rest, so a positive one is in the band. The valence edge is that cell's highest filled level, and a level under it means that the holes would rather be in the band. Two charges' forms may lie at different places, and what is calculated from both then includes the energy of that move. A site that has no such form, as one that traps nothing, has no value. Two sites that lead to one form count once. The methods share their sites, so they can agree on a difference that is only the sites' scatter. At 30 sites of ten such defects in three compositions, r²SCAN's search was repeated with up to twice the starts and other random shakes. Of their 55 forms, 51 kept their energy within 0.05 eV. The other four differed by 0.3 to 0.5 eV (20 to 35% of r²SCAN's mean gap), two each way, so a search can miss a lower form. In cells four times as large, relaxed again in r²SCAN at the lower cutoff and with no new search, 55 formation energies moved by 0.13 eV, and 39 levels by 0.12 (root mean squares; both about 9% of that gap). Those of charged added O, of two holes and of two trapped electrons moved by up to 0.5. At the same structures, 16 r²SCAN levels differed in VASP by 0.04 eV, and 47 formation energies by 0.08 (root mean squares; 3 and 6% of that gap). From each method's conduction edge, 27 two-electron levels of added O, and of N, F or Cl in an O's place, lay on average 0.60 eV higher in r²SCAN than in the RPA with G₀W₀'s edge, and 0.42 higher in HSE06 (20 and 14% of G₀W₀'s gap). DD-PBE0's and HISS's differed from the RPA's by 2 and 4% of it (root mean squares). No energy or level of this defect in an amorphous film was compared with a measurement, so those and their trends with composition are unchecked. In crystals, the enthalpies of making Zn₃N₂, GaN and InN from their metals' oxides and N₂, with O₂ given off, were compared with measured ones, at 298 K and with r²SCAN's harmonic modes. HSE06's were 8% too low (0.39 eV for each N; a root mean square), which misses our bar of 0.2 eV, DD-PBE0's 8%, r²SCAN's 6% and HISS's 3%. HSE06's changes between metals were off by 22% of the measured changes, within our bar of 50%. In crystalline ZnO, the (0/−1) level's depth under the conduction edge was compared with a measured optical threshold. HSE06's was 45% too shallow (0.95 eV), which misses our bar of 0.3 eV, r²SCAN's 72%, DD-PBE0's 30% and HISS's 27%, though a threshold can overstate a level's depth. There HSE06 puts most of the neutral form's hole on N, as is observed. The level's change between oxides is unchecked. HSE06's gap of amorphous InGaZnO₄ is 21% under measured ones, and DD-PBE0's and HISS's are 8 to 9% over."], "members": [{"member": "In:Ga:Zn = 1:0:1, cooled at 10 K/ps", "note": "Over 14 of 14 sites, with a standard error of about 0.07.", "r²SCAN": -0.33, "HSE06": -0.48, "DD-PBE0": -0.78, "HISS": -0.9}, {"member": "In:Ga:Zn = 5:1:6, cooled at 10 K/ps", "note": "Over 14 of 14 sites, with a standard error of about 0.08.", "r²SCAN": -0.31, "HSE06": -0.49, "DD-PBE0": -0.82, "HISS": -0.92, "HSE06, relaxed": -0.52}, {"member": "In:Ga:Zn = 2:1:3, cooled at 10 K/ps", "note": "Over 14 of 14 sites, with a standard error of about 0.09.", "r²SCAN": -0.41, "HSE06": -0.58, "DD-PBE0": -0.92, "HISS": -0.97, "HSE06, relaxed": -0.61}, {"member": "In:Ga:Zn = 1:1:2, cooled at 30 K/ps", "note": "Over 16 of 16 sites, with a standard error of about 0.08.", "r²SCAN": -0.83, "HSE06": -1.04, "DD-PBE0": -1.47, "HISS": -1.47, "HSE06, relaxed": -1.07}, {"member": "In:Ga:Zn = 0:1:1, cooled at 10 K/ps", "note": "Over 16 of 16 sites, with a standard error of about 0.08.", "r²SCAN": -1.16, "HSE06": -1.41, "DD-PBE0": -1.96, "HISS": -1.84, "HSE06, relaxed": -1.42}], "agreement": {"margin": 0.13, "all methods": {"on_each_member's_sign": {"agree": 5, "disagree": 0}, "on_each_pair's_order": {"agree": 7, "disagree": 0, "too_close_to_tell": 3}}, "HSE06 against r²SCAN": {"on_each_member's_sign": {"agree": 5, "disagree": 0}, "on_each_pair's_order": {"agree": 7, "disagree": 0, "too_close_to_tell": 3}, "mean_difference": -0.192, "mean_absolute_difference_as_percent_of_the_mean_size": 31.6, "mean_absolute_difference_in_changes_between_members_as_percent_of_their_mean_size": 10.9}, "DD-PBE0 against r²SCAN": {"on_each_member's_sign": {"agree": 5, "disagree": 0}, "on_each_pair's_order": {"agree": 7, "disagree": 0, "too_close_to_tell": 3}, "mean_difference": -0.582, "mean_absolute_difference_as_percent_of_the_mean_size": 95.7, "mean_absolute_difference_in_changes_between_members_as_percent_of_their_mean_size": 37.7}, "HISS against r²SCAN": {"on_each_member's_sign": {"agree": 5, "disagree": 0}, "on_each_pair's_order": {"agree": 7, "disagree": 0, "too_close_to_tell": 3}, "mean_difference": -0.612, "mean_absolute_difference_as_percent_of_the_mean_size": 100.7, "mean_absolute_difference_in_changes_between_members_as_percent_of_their_mean_size": 14.1}, "HSE06, relaxed against r²SCAN": {"on_each_member's_sign": {"agree": 4, "disagree": 0}, "on_each_pair's_order": {"agree": 5, "disagree": 0, "too_close_to_tell": 1}, "mean_difference": -0.228, "mean_absolute_difference_as_percent_of_the_mean_size": 33.6, "mean_absolute_difference_in_changes_between_members_as_percent_of_their_mean_size": 7.1}}}, {"quantity": "the mean over sites of the level (+1/0) from the conduction edge, in eV", "methods_and_checks": ["Plane-wave PAW DFT in our DFT code, in periodic amorphous cells of about 72 metal atoms that a learned potential quenched and r²SCAN relaxed. r²SCAN found the structures, and the hybrids are single points there. DD-PBE0 has 1/ε∞ of exact exchange, and HISS is a double range-separated hybrid. Each site is an O that was chosen at random, apart from its cell's others. \"HSE06, relaxed\" is no single point, but has each structure converged again in HSE06. At each charge DFT relaxed starting structures about the site. Where a first round of those gave a form of the wanted sort, with an even number of electrons, a learned potential proposed more. The lowest form of that sort was taken, which needn't be the lowest in the cell. Where hops were searched, it then settled, step by step, into any lower minimum that it reaches with its charge kept, either over less than 0.2 eV or, if that minimum is no hop away, by a way no higher than its lowest hop. The film wasn't annealed about it. At −1 it's the ion N³⁻ at the chosen O's site, or within 2.5 Å of it. At 0 that N has one hole, and at +1 it's bonded to a neighbouring O, wherever the two then lie. A lone N with two holes, or one that is bonded to several O, wasn't searched. A single hole counts as trapped if two atoms have at least 0.45 of its spin in r²SCAN, by Hirshfeld's moments. r²SCAN tends to spread a hole, and to distort the film too little about it. It may find none where a hybrid would, and the hybrids' single points may bind one too weakly. That, or a missed form, would make the correlation energy U too low. A formation energy has the Fermi level at the same method's conduction edge, counts N from ½N₂ and O from ½O₂ at rest, and has Kumagai and Oba's correction for a charge's images. A level (q/q′) is the Fermi level at which those charges' lowest forms tie. Unless they say otherwise, levels are counted from the same method's conduction edge in the perfect cell, with its atoms at rest, so a positive one is in the band. The valence edge is that cell's highest filled level, and a level under it means that the holes would rather be in the band. Two charges' forms may lie at different places, and what is calculated from both then includes the energy of that move. A site that has no such form, as one that traps nothing, has no value. Two sites that lead to one form count once. The methods share their sites, so they can agree on a difference that is only the sites' scatter. At 30 sites of ten such defects in three compositions, r²SCAN's search was repeated with up to twice the starts and other random shakes. Of their 55 forms, 51 kept their energy within 0.05 eV. The other four differed by 0.3 to 0.5 eV (20 to 35% of r²SCAN's mean gap), two each way, so a search can miss a lower form. In cells four times as large, relaxed again in r²SCAN at the lower cutoff and with no new search, 55 formation energies moved by 0.13 eV, and 39 levels by 0.12 (root mean squares; both about 9% of that gap). Those of charged added O, of two holes and of two trapped electrons moved by up to 0.5. At the same structures, 16 r²SCAN levels differed in VASP by 0.04 eV, and 47 formation energies by 0.08 (root mean squares; 3 and 6% of that gap). From each method's conduction edge, 27 two-electron levels of added O, and of N, F or Cl in an O's place, lay on average 0.60 eV higher in r²SCAN than in the RPA with G₀W₀'s edge, and 0.42 higher in HSE06 (20 and 14% of G₀W₀'s gap). DD-PBE0's and HISS's differed from the RPA's by 2 and 4% of it (root mean squares). No energy or level of this defect in an amorphous film was compared with a measurement, so those and their trends with composition are unchecked. In crystals, the enthalpies of making Zn₃N₂, GaN and InN from their metals' oxides and N₂, with O₂ given off, were compared with measured ones, at 298 K and with r²SCAN's harmonic modes. HSE06's were 8% too low (0.39 eV for each N; a root mean square), which misses our bar of 0.2 eV, DD-PBE0's 8%, r²SCAN's 6% and HISS's 3%. HSE06's changes between metals were off by 22% of the measured changes, within our bar of 50%. In crystalline ZnO, the (0/−1) level's depth under the conduction edge was compared with a measured optical threshold. HSE06's was 45% too shallow (0.95 eV), which misses our bar of 0.3 eV, r²SCAN's 72%, DD-PBE0's 30% and HISS's 27%, though a threshold can overstate a level's depth. There HSE06 puts most of the neutral form's hole on N, as is observed. The level's change between oxides is unchecked. HSE06's gap of amorphous InGaZnO₄ is 21% under measured ones, and DD-PBE0's and HISS's are 8 to 9% over."], "members": [{"member": "In:Ga:Zn = 1:0:1, cooled at 10 K/ps", "note": "Over 14 of 14 sites, with a standard error of about 0.12.", "r²SCAN": -0.47, "HSE06": -0.47, "DD-PBE0": -0.77, "HISS": -1.02}, {"member": "In:Ga:Zn = 5:1:6, cooled at 10 K/ps", "note": "Over 14 of 14 sites, with a standard error of about 0.12.", "r²SCAN": -0.44, "HSE06": -0.47, "DD-PBE0": -0.81, "HISS": -1.04, "HSE06, relaxed": -0.5}, {"member": "In:Ga:Zn = 2:1:3, cooled at 10 K/ps", "note": "Over 12 of 14 sites, with a standard error of about 0.10.", "r²SCAN": -0.53, "HSE06": -0.54, "DD-PBE0": -0.89, "HISS": -1.08, "HSE06, relaxed": -0.57}, {"member": "In:Ga:Zn = 1:1:2, cooled at 30 K/ps", "note": "Over 15 of 16 sites, with a standard error of about 0.13.", "r²SCAN": -1.02, "HSE06": -1.07, "DD-PBE0": -1.52, "HISS": -1.62, "HSE06, relaxed": -1.1}, {"member": "In:Ga:Zn = 0:1:1, cooled at 10 K/ps", "note": "Over 16 of 16 sites, with a standard error of about 0.11.", "r²SCAN": -1.48, "HSE06": -1.59, "DD-PBE0": -2.18, "HISS": -2.16, "HSE06, relaxed": -1.6}], "agreement": {"margin": 0.18, "all methods": {"on_each_member's_sign": {"agree": 5, "disagree": 0}, "on_each_pair's_order": {"agree": 7, "disagree": 0, "too_close_to_tell": 3}}, "HSE06 against r²SCAN": {"on_each_member's_sign": {"agree": 5, "disagree": 0}, "on_each_pair's_order": {"agree": 7, "disagree": 0, "too_close_to_tell": 3}, "mean_difference": -0.04, "mean_absolute_difference_as_percent_of_the_mean_size": 5.1, "mean_absolute_difference_in_changes_between_members_as_percent_of_their_mean_size": 9.9}, "DD-PBE0 against r²SCAN": {"on_each_member's_sign": {"agree": 5, "disagree": 0}, "on_each_pair's_order": {"agree": 7, "disagree": 0, "too_close_to_tell": 3}, "mean_difference": -0.446, "mean_absolute_difference_as_percent_of_the_mean_size": 56.6, "mean_absolute_difference_in_changes_between_members_as_percent_of_their_mean_size": 35.7}, "HISS against r²SCAN": {"on_each_member's_sign": {"agree": 5, "disagree": 0}, "on_each_pair's_order": {"agree": 7, "disagree": 0, "too_close_to_tell": 3}, "mean_difference": -0.596, "mean_absolute_difference_as_percent_of_the_mean_size": 75.6, "mean_absolute_difference_in_changes_between_members_as_percent_of_their_mean_size": 11.8}, "HSE06, relaxed against r²SCAN": {"on_each_member's_sign": {"agree": 4, "disagree": 0}, "on_each_pair's_order": {"agree": 5, "disagree": 0, "too_close_to_tell": 1}, "mean_difference": -0.075, "mean_absolute_difference_as_percent_of_the_mean_size": 8.6, "mean_absolute_difference_in_changes_between_members_as_percent_of_their_mean_size": 7.2}}}, {"quantity": "the mean over sites of the level (0/−1) from the conduction edge, in eV", "methods_and_checks": ["Plane-wave PAW DFT in our DFT code, in periodic amorphous cells of about 72 metal atoms that a learned potential quenched and r²SCAN relaxed. r²SCAN found the structures, and the hybrids are single points there. DD-PBE0 has 1/ε∞ of exact exchange, and HISS is a double range-separated hybrid. Each site is an O that was chosen at random, apart from its cell's others. \"HSE06, relaxed\" is no single point, but has each structure converged again in HSE06. At each charge DFT relaxed starting structures about the site. Where a first round of those gave a form of the wanted sort, with an even number of electrons, a learned potential proposed more. The lowest form of that sort was taken, which needn't be the lowest in the cell. Where hops were searched, it then settled, step by step, into any lower minimum that it reaches with its charge kept, either over less than 0.2 eV or, if that minimum is no hop away, by a way no higher than its lowest hop. The film wasn't annealed about it. At −1 it's the ion N³⁻ at the chosen O's site, or within 2.5 Å of it. At 0 that N has one hole, and at +1 it's bonded to a neighbouring O, wherever the two then lie. A lone N with two holes, or one that is bonded to several O, wasn't searched. A single hole counts as trapped if two atoms have at least 0.45 of its spin in r²SCAN, by Hirshfeld's moments. r²SCAN tends to spread a hole, and to distort the film too little about it. It may find none where a hybrid would, and the hybrids' single points may bind one too weakly. That, or a missed form, would make the correlation energy U too low. A formation energy has the Fermi level at the same method's conduction edge, counts N from ½N₂ and O from ½O₂ at rest, and has Kumagai and Oba's correction for a charge's images. A level (q/q′) is the Fermi level at which those charges' lowest forms tie. Unless they say otherwise, levels are counted from the same method's conduction edge in the perfect cell, with its atoms at rest, so a positive one is in the band. The valence edge is that cell's highest filled level, and a level under it means that the holes would rather be in the band. Two charges' forms may lie at different places, and what is calculated from both then includes the energy of that move. A site that has no such form, as one that traps nothing, has no value. Two sites that lead to one form count once. The methods share their sites, so they can agree on a difference that is only the sites' scatter. At 30 sites of ten such defects in three compositions, r²SCAN's search was repeated with up to twice the starts and other random shakes. Of their 55 forms, 51 kept their energy within 0.05 eV. The other four differed by 0.3 to 0.5 eV (20 to 35% of r²SCAN's mean gap), two each way, so a search can miss a lower form. In cells four times as large, relaxed again in r²SCAN at the lower cutoff and with no new search, 55 formation energies moved by 0.13 eV, and 39 levels by 0.12 (root mean squares; both about 9% of that gap). Those of charged added O, of two holes and of two trapped electrons moved by up to 0.5. At the same structures, 16 r²SCAN levels differed in VASP by 0.04 eV, and 47 formation energies by 0.08 (root mean squares; 3 and 6% of that gap). From each method's conduction edge, 27 two-electron levels of added O, and of N, F or Cl in an O's place, lay on average 0.60 eV higher in r²SCAN than in the RPA with G₀W₀'s edge, and 0.42 higher in HSE06 (20 and 14% of G₀W₀'s gap). DD-PBE0's and HISS's differed from the RPA's by 2 and 4% of it (root mean squares). No energy or level of this defect in an amorphous film was compared with a measurement, so those and their trends with composition are unchecked. In crystals, the enthalpies of making Zn₃N₂, GaN and InN from their metals' oxides and N₂, with O₂ given off, were compared with measured ones, at 298 K and with r²SCAN's harmonic modes. HSE06's were 8% too low (0.39 eV for each N; a root mean square), which misses our bar of 0.2 eV, DD-PBE0's 8%, r²SCAN's 6% and HISS's 3%. HSE06's changes between metals were off by 22% of the measured changes, within our bar of 50%. In crystalline ZnO, the (0/−1) level's depth under the conduction edge was compared with a measured optical threshold. HSE06's was 45% too shallow (0.95 eV), which misses our bar of 0.3 eV, r²SCAN's 72%, DD-PBE0's 30% and HISS's 27%, though a threshold can overstate a level's depth. There HSE06 puts most of the neutral form's hole on N, as is observed. The level's change between oxides is unchecked. HSE06's gap of amorphous InGaZnO₄ is 21% under measured ones, and DD-PBE0's and HISS's are 8 to 9% over."], "members": [{"member": "In:Ga:Zn = 1:0:1, cooled at 10 K/ps", "note": "Over 14 of 14 sites, with a standard error of about 0.07.", "r²SCAN": -0.19, "HSE06": -0.49, "DD-PBE0": -0.78, "HISS": -0.77}, {"member": "In:Ga:Zn = 5:1:6, cooled at 10 K/ps", "note": "Over 14 of 14 sites, with a standard error of about 0.10.", "r²SCAN": -0.19, "HSE06": -0.51, "DD-PBE0": -0.83, "HISS": -0.8, "HSE06, relaxed": -0.54}, {"member": "In:Ga:Zn = 2:1:3, cooled at 10 K/ps", "note": "Over 12 of 14 sites, with a standard error of about 0.12.", "r²SCAN": -0.27, "HSE06": -0.6, "DD-PBE0": -0.94, "HISS": -0.86, "HSE06, relaxed": -0.63}, {"member": "In:Ga:Zn = 1:1:2, cooled at 30 K/ps", "note": "Over 15 of 16 sites, with a standard error of about 0.08.", "r²SCAN": -0.65, "HSE06": -1.03, "DD-PBE0": -1.44, "HISS": -1.33, "HSE06, relaxed": -1.06}, {"member": "In:Ga:Zn = 0:1:1, cooled at 10 K/ps", "note": "Over 16 of 16 sites, with a standard error of about 0.07.", "r²SCAN": -0.84, "HSE06": -1.24, "DD-PBE0": -1.74, "HISS": -1.53, "HSE06, relaxed": -1.25}], "agreement": {"margin": 0.18, "all methods": {"on_each_member's_sign": {"agree": 5, "disagree": 0}, "on_each_pair's_order": {"agree": 7, "disagree": 0, "too_close_to_tell": 3}}, "HSE06 against r²SCAN": {"on_each_member's_sign": {"agree": 5, "disagree": 0}, "on_each_pair's_order": {"agree": 7, "disagree": 0, "too_close_to_tell": 3}, "mean_difference": -0.346, "mean_absolute_difference_as_percent_of_the_mean_size": 80.8, "mean_absolute_difference_in_changes_between_members_as_percent_of_their_mean_size": 14.8}, "DD-PBE0 against r²SCAN": {"on_each_member's_sign": {"agree": 5, "disagree": 0}, "on_each_pair's_order": {"agree": 7, "disagree": 0, "too_close_to_tell": 3}, "mean_difference": -0.718, "mean_absolute_difference_as_percent_of_the_mean_size": 167.8, "mean_absolute_difference_in_changes_between_members_as_percent_of_their_mean_size": 43.7}, "HISS against r²SCAN": {"on_each_member's_sign": {"agree": 5, "disagree": 0}, "on_each_pair's_order": {"agree": 7, "disagree": 0, "too_close_to_tell": 3}, "mean_difference": -0.63, "mean_absolute_difference_as_percent_of_the_mean_size": 147.2, "mean_absolute_difference_in_changes_between_members_as_percent_of_their_mean_size": 17.6}, "HSE06, relaxed against r²SCAN": {"on_each_member's_sign": {"agree": 4, "disagree": 0}, "on_each_pair's_order": {"agree": 5, "disagree": 0, "too_close_to_tell": 1}, "mean_difference": -0.383, "mean_absolute_difference_as_percent_of_the_mean_size": 78.5, "mean_absolute_difference_in_changes_between_members_as_percent_of_their_mean_size": 9.9}}}, {"quantity": "the mean over sites of the level (+1/−1) over the valence edge, in eV", "methods_and_checks": ["Plane-wave PAW DFT in our DFT code, in periodic amorphous cells of about 72 metal atoms that a learned potential quenched and r²SCAN relaxed. r²SCAN found the structures, and the hybrids are single points there. DD-PBE0 has 1/ε∞ of exact exchange, and HISS is a double range-separated hybrid. Each site is an O that was chosen at random, apart from its cell's others. \"HSE06, relaxed\" is no single point, but has each structure converged again in HSE06. At each charge DFT relaxed starting structures about the site. Where a first round of those gave a form of the wanted sort, with an even number of electrons, a learned potential proposed more. The lowest form of that sort was taken, which needn't be the lowest in the cell. Where hops were searched, it then settled, step by step, into any lower minimum that it reaches with its charge kept, either over less than 0.2 eV or, if that minimum is no hop away, by a way no higher than its lowest hop. The film wasn't annealed about it. At −1 it's the ion N³⁻ at the chosen O's site, or within 2.5 Å of it. At 0 that N has one hole, and at +1 it's bonded to a neighbouring O, wherever the two then lie. A lone N with two holes, or one that is bonded to several O, wasn't searched. A single hole counts as trapped if two atoms have at least 0.45 of its spin in r²SCAN, by Hirshfeld's moments. r²SCAN tends to spread a hole, and to distort the film too little about it. It may find none where a hybrid would, and the hybrids' single points may bind one too weakly. That, or a missed form, would make the correlation energy U too low. A formation energy has the Fermi level at the same method's conduction edge, counts N from ½N₂ and O from ½O₂ at rest, and has Kumagai and Oba's correction for a charge's images. A level (q/q′) is the Fermi level at which those charges' lowest forms tie. Unless they say otherwise, levels are counted from the same method's conduction edge in the perfect cell, with its atoms at rest, so a positive one is in the band. The valence edge is that cell's highest filled level, and a level under it means that the holes would rather be in the band. Two charges' forms may lie at different places, and what is calculated from both then includes the energy of that move. A site that has no such form, as one that traps nothing, has no value. Two sites that lead to one form count once. The methods share their sites, so they can agree on a difference that is only the sites' scatter. At 30 sites of ten such defects in three compositions, r²SCAN's search was repeated with up to twice the starts and other random shakes. Of their 55 forms, 51 kept their energy within 0.05 eV. The other four differed by 0.3 to 0.5 eV (20 to 35% of r²SCAN's mean gap), two each way, so a search can miss a lower form. In cells four times as large, relaxed again in r²SCAN at the lower cutoff and with no new search, 55 formation energies moved by 0.13 eV, and 39 levels by 0.12 (root mean squares; both about 9% of that gap). Those of charged added O, of two holes and of two trapped electrons moved by up to 0.5. At the same structures, 16 r²SCAN levels differed in VASP by 0.04 eV, and 47 formation energies by 0.08 (root mean squares; 3 and 6% of that gap). From each method's conduction edge, 27 two-electron levels of added O, and of N, F or Cl in an O's place, lay on average 0.60 eV higher in r²SCAN than in the RPA with G₀W₀'s edge, and 0.42 higher in HSE06 (20 and 14% of G₀W₀'s gap). DD-PBE0's and HISS's differed from the RPA's by 2 and 4% of it (root mean squares). No energy or level of this defect in an amorphous film was compared with a measurement, so those and their trends with composition are unchecked. In crystals, the enthalpies of making Zn₃N₂, GaN and InN from their metals' oxides and N₂, with O₂ given off, were compared with measured ones, at 298 K and with r²SCAN's harmonic modes. HSE06's were 8% too low (0.39 eV for each N; a root mean square), which misses our bar of 0.2 eV, DD-PBE0's 8%, r²SCAN's 6% and HISS's 3%. HSE06's changes between metals were off by 22% of the measured changes, within our bar of 50%. In crystalline ZnO, the (0/−1) level's depth under the conduction edge was compared with a measured optical threshold. HSE06's was 45% too shallow (0.95 eV), which misses our bar of 0.3 eV, r²SCAN's 72%, DD-PBE0's 30% and HISS's 27%, though a threshold can overstate a level's depth. There HSE06 puts most of the neutral form's hole on N, as is observed. The level's change between oxides is unchecked. HSE06's gap of amorphous InGaZnO₄ is 21% under measured ones, and DD-PBE0's and HISS's are 8 to 9% over."], "members": [{"member": "In:Ga:Zn = 1:0:1, cooled at 10 K/ps", "note": "Over 14 of 14 sites, with a standard error of about 0.08.", "r²SCAN": 0.56, "HSE06": 1.49, "DD-PBE0": 1.86, "HISS": 1.96}, {"member": "In:Ga:Zn = 5:1:6, cooled at 10 K/ps", "note": "Over 14 of 14 sites, with a standard error of about 0.08.", "r²SCAN": 0.75, "HSE06": 1.66, "DD-PBE0": 2.08, "HISS": 2.12, "HSE06, relaxed": 1.69}, {"member": "In:Ga:Zn = 2:1:3, cooled at 10 K/ps", "note": "Over 14 of 14 sites, with a standard error of about 0.08.", "r²SCAN": 0.69, "HSE06": 1.63, "DD-PBE0": 2.07, "HISS": 2.14, "HSE06, relaxed": 1.65}, {"member": "In:Ga:Zn = 1:1:2, cooled at 30 K/ps", "note": "Over 16 of 16 sites, with a standard error of about 0.08.", "r²SCAN": 0.53, "HSE06": 1.45, "DD-PBE0": 2.01, "HISS": 1.93, "HSE06, relaxed": 1.48}, {"member": "In:Ga:Zn = 0:1:1, cooled at 10 K/ps", "note": "Over 16 of 16 sites, with a standard error of about 0.07.", "r²SCAN": 0.55, "HSE06": 1.52, "DD-PBE0": 2.25, "HISS": 2.02, "HSE06, relaxed": 1.54}], "agreement": {"margin": 0.12, "all methods": {"on_each_member's_sign": {"agree": 5, "disagree": 0}, "on_each_pair's_order": {"agree": 2, "disagree": 2, "too_close_to_tell": 6}}, "HSE06 against r²SCAN": {"on_each_member's_sign": {"agree": 5, "disagree": 0}, "on_each_pair's_order": {"agree": 5, "disagree": 0, "too_close_to_tell": 5}, "mean_difference": 0.934, "mean_absolute_difference_as_percent_of_the_mean_size": 151.6, "mean_absolute_difference_in_changes_between_members_as_percent_of_their_mean_size": null}, "DD-PBE0 against r²SCAN": {"on_each_member's_sign": {"agree": 5, "disagree": 0}, "on_each_pair's_order": {"agree": 2, "disagree": 2, "too_close_to_tell": 6}, "mean_difference": 1.44, "mean_absolute_difference_as_percent_of_the_mean_size": 233.4, "mean_absolute_difference_in_changes_between_members_as_percent_of_their_mean_size": null}, "HISS against r²SCAN": {"on_each_member's_sign": {"agree": 5, "disagree": 0}, "on_each_pair's_order": {"agree": 4, "disagree": 0, "too_close_to_tell": 6}, "mean_difference": 1.42, "mean_absolute_difference_as_percent_of_the_mean_size": 230.2, "mean_absolute_difference_in_changes_between_members_as_percent_of_their_mean_size": null}, "HSE06, relaxed against r²SCAN": {"on_each_member's_sign": {"agree": 4, "disagree": 0}, "on_each_pair's_order": {"agree": 3, "disagree": 0, "too_close_to_tell": 3}, "mean_difference": 0.96, "mean_absolute_difference_as_percent_of_the_mean_size": 152.4, "mean_absolute_difference_in_changes_between_members_as_percent_of_their_mean_size": 20.0}}}, {"quantity": "the mean over sites of the level (+1/0) over the valence edge, in eV", "methods_and_checks": ["Plane-wave PAW DFT in our DFT code, in periodic amorphous cells of about 72 metal atoms that a learned potential quenched and r²SCAN relaxed. r²SCAN found the structures, and the hybrids are single points there. DD-PBE0 has 1/ε∞ of exact exchange, and HISS is a double range-separated hybrid. Each site is an O that was chosen at random, apart from its cell's others. \"HSE06, relaxed\" is no single point, but has each structure converged again in HSE06. At each charge DFT relaxed starting structures about the site. Where a first round of those gave a form of the wanted sort, with an even number of electrons, a learned potential proposed more. The lowest form of that sort was taken, which needn't be the lowest in the cell. Where hops were searched, it then settled, step by step, into any lower minimum that it reaches with its charge kept, either over less than 0.2 eV or, if that minimum is no hop away, by a way no higher than its lowest hop. The film wasn't annealed about it. At −1 it's the ion N³⁻ at the chosen O's site, or within 2.5 Å of it. At 0 that N has one hole, and at +1 it's bonded to a neighbouring O, wherever the two then lie. A lone N with two holes, or one that is bonded to several O, wasn't searched. A single hole counts as trapped if two atoms have at least 0.45 of its spin in r²SCAN, by Hirshfeld's moments. r²SCAN tends to spread a hole, and to distort the film too little about it. It may find none where a hybrid would, and the hybrids' single points may bind one too weakly. That, or a missed form, would make the correlation energy U too low. A formation energy has the Fermi level at the same method's conduction edge, counts N from ½N₂ and O from ½O₂ at rest, and has Kumagai and Oba's correction for a charge's images. A level (q/q′) is the Fermi level at which those charges' lowest forms tie. Unless they say otherwise, levels are counted from the same method's conduction edge in the perfect cell, with its atoms at rest, so a positive one is in the band. The valence edge is that cell's highest filled level, and a level under it means that the holes would rather be in the band. Two charges' forms may lie at different places, and what is calculated from both then includes the energy of that move. A site that has no such form, as one that traps nothing, has no value. Two sites that lead to one form count once. The methods share their sites, so they can agree on a difference that is only the sites' scatter. At 30 sites of ten such defects in three compositions, r²SCAN's search was repeated with up to twice the starts and other random shakes. Of their 55 forms, 51 kept their energy within 0.05 eV. The other four differed by 0.3 to 0.5 eV (20 to 35% of r²SCAN's mean gap), two each way, so a search can miss a lower form. In cells four times as large, relaxed again in r²SCAN at the lower cutoff and with no new search, 55 formation energies moved by 0.13 eV, and 39 levels by 0.12 (root mean squares; both about 9% of that gap). Those of charged added O, of two holes and of two trapped electrons moved by up to 0.5. At the same structures, 16 r²SCAN levels differed in VASP by 0.04 eV, and 47 formation energies by 0.08 (root mean squares; 3 and 6% of that gap). From each method's conduction edge, 27 two-electron levels of added O, and of N, F or Cl in an O's place, lay on average 0.60 eV higher in r²SCAN than in the RPA with G₀W₀'s edge, and 0.42 higher in HSE06 (20 and 14% of G₀W₀'s gap). DD-PBE0's and HISS's differed from the RPA's by 2 and 4% of it (root mean squares). No energy or level of this defect in an amorphous film was compared with a measurement, so those and their trends with composition are unchecked. In crystals, the enthalpies of making Zn₃N₂, GaN and InN from their metals' oxides and N₂, with O₂ given off, were compared with measured ones, at 298 K and with r²SCAN's harmonic modes. HSE06's were 8% too low (0.39 eV for each N; a root mean square), which misses our bar of 0.2 eV, DD-PBE0's 8%, r²SCAN's 6% and HISS's 3%. HSE06's changes between metals were off by 22% of the measured changes, within our bar of 50%. In crystalline ZnO, the (0/−1) level's depth under the conduction edge was compared with a measured optical threshold. HSE06's was 45% too shallow (0.95 eV), which misses our bar of 0.3 eV, r²SCAN's 72%, DD-PBE0's 30% and HISS's 27%, though a threshold can overstate a level's depth. There HSE06 puts most of the neutral form's hole on N, as is observed. The level's change between oxides is unchecked. HSE06's gap of amorphous InGaZnO₄ is 21% under measured ones, and DD-PBE0's and HISS's are 8 to 9% over."], "members": [{"member": "In:Ga:Zn = 1:0:1, cooled at 10 K/ps", "note": "Over 14 of 14 sites, with a standard error of about 0.13.", "r²SCAN": 0.42, "HSE06": 1.5, "DD-PBE0": 1.86, "HISS": 1.84}, {"member": "In:Ga:Zn = 5:1:6, cooled at 10 K/ps", "note": "Over 14 of 14 sites, with a standard error of about 0.12.", "r²SCAN": 0.62, "HSE06": 1.68, "DD-PBE0": 2.09, "HISS": 2.0, "HSE06, relaxed": 1.71}, {"member": "In:Ga:Zn = 2:1:3, cooled at 10 K/ps", "note": "Over 12 of 14 sites, with a standard error of about 0.09.", "r²SCAN": 0.55, "HSE06": 1.65, "DD-PBE0": 2.08, "HISS": 2.01, "HSE06, relaxed": 1.67}, {"member": "In:Ga:Zn = 1:1:2, cooled at 30 K/ps", "note": "Over 15 of 16 sites, with a standard error of about 0.13.", "r²SCAN": 0.34, "HSE06": 1.43, "DD-PBE0": 1.97, "HISS": 1.78, "HSE06, relaxed": 1.45}, {"member": "In:Ga:Zn = 0:1:1, cooled at 10 K/ps", "note": "Over 16 of 16 sites, with a standard error of about 0.09.", "r²SCAN": 0.23, "HSE06": 1.35, "DD-PBE0": 2.03, "HISS": 1.7, "HSE06, relaxed": 1.37}], "agreement": {"margin": 0.18, "all methods": {"on_each_member's_sign": {"agree": 5, "disagree": 0}, "on_each_pair's_order": {"agree": 0, "disagree": 0, "too_close_to_tell": 10}}, "HSE06 against r²SCAN": {"on_each_member's_sign": {"agree": 5, "disagree": 0}, "on_each_pair's_order": {"agree": 4, "disagree": 0, "too_close_to_tell": 6}, "mean_difference": 1.09, "mean_absolute_difference_as_percent_of_the_mean_size": 252.3, "mean_absolute_difference_in_changes_between_members_as_percent_of_their_mean_size": 14.1}, "DD-PBE0 against r²SCAN": {"on_each_member's_sign": {"agree": 5, "disagree": 0}, "on_each_pair's_order": {"agree": 1, "disagree": 0, "too_close_to_tell": 9}, "mean_difference": 1.57, "mean_absolute_difference_as_percent_of_the_mean_size": 364.4, "mean_absolute_difference_in_changes_between_members_as_percent_of_their_mean_size": 88.9}, "HISS against r²SCAN": {"on_each_member's_sign": {"agree": 5, "disagree": 0}, "on_each_pair's_order": {"agree": 4, "disagree": 0, "too_close_to_tell": 6}, "mean_difference": 1.43, "mean_absolute_difference_as_percent_of_the_mean_size": 331.9, "mean_absolute_difference_in_changes_between_members_as_percent_of_their_mean_size": 22.2}, "HSE06, relaxed against r²SCAN": {"on_each_member's_sign": {"agree": 4, "disagree": 0}, "on_each_pair's_order": {"agree": 4, "disagree": 0, "too_close_to_tell": 2}, "mean_difference": 1.11, "mean_absolute_difference_as_percent_of_the_mean_size": 256.3, "mean_absolute_difference_in_changes_between_members_as_percent_of_their_mean_size": 11.6}}}, {"quantity": "the mean over sites of the level (0/−1) over the valence edge, in eV", "methods_and_checks": ["Plane-wave PAW DFT in our DFT code, in periodic amorphous cells of about 72 metal atoms that a learned potential quenched and r²SCAN relaxed. r²SCAN found the structures, and the hybrids are single points there. DD-PBE0 has 1/ε∞ of exact exchange, and HISS is a double range-separated hybrid. Each site is an O that was chosen at random, apart from its cell's others. \"HSE06, relaxed\" is no single point, but has each structure converged again in HSE06. At each charge DFT relaxed starting structures about the site. Where a first round of those gave a form of the wanted sort, with an even number of electrons, a learned potential proposed more. The lowest form of that sort was taken, which needn't be the lowest in the cell. Where hops were searched, it then settled, step by step, into any lower minimum that it reaches with its charge kept, either over less than 0.2 eV or, if that minimum is no hop away, by a way no higher than its lowest hop. The film wasn't annealed about it. At −1 it's the ion N³⁻ at the chosen O's site, or within 2.5 Å of it. At 0 that N has one hole, and at +1 it's bonded to a neighbouring O, wherever the two then lie. A lone N with two holes, or one that is bonded to several O, wasn't searched. A single hole counts as trapped if two atoms have at least 0.45 of its spin in r²SCAN, by Hirshfeld's moments. r²SCAN tends to spread a hole, and to distort the film too little about it. It may find none where a hybrid would, and the hybrids' single points may bind one too weakly. That, or a missed form, would make the correlation energy U too low. A formation energy has the Fermi level at the same method's conduction edge, counts N from ½N₂ and O from ½O₂ at rest, and has Kumagai and Oba's correction for a charge's images. A level (q/q′) is the Fermi level at which those charges' lowest forms tie. Unless they say otherwise, levels are counted from the same method's conduction edge in the perfect cell, with its atoms at rest, so a positive one is in the band. The valence edge is that cell's highest filled level, and a level under it means that the holes would rather be in the band. Two charges' forms may lie at different places, and what is calculated from both then includes the energy of that move. A site that has no such form, as one that traps nothing, has no value. Two sites that lead to one form count once. The methods share their sites, so they can agree on a difference that is only the sites' scatter. At 30 sites of ten such defects in three compositions, r²SCAN's search was repeated with up to twice the starts and other random shakes. Of their 55 forms, 51 kept their energy within 0.05 eV. The other four differed by 0.3 to 0.5 eV (20 to 35% of r²SCAN's mean gap), two each way, so a search can miss a lower form. In cells four times as large, relaxed again in r²SCAN at the lower cutoff and with no new search, 55 formation energies moved by 0.13 eV, and 39 levels by 0.12 (root mean squares; both about 9% of that gap). Those of charged added O, of two holes and of two trapped electrons moved by up to 0.5. At the same structures, 16 r²SCAN levels differed in VASP by 0.04 eV, and 47 formation energies by 0.08 (root mean squares; 3 and 6% of that gap). From each method's conduction edge, 27 two-electron levels of added O, and of N, F or Cl in an O's place, lay on average 0.60 eV higher in r²SCAN than in the RPA with G₀W₀'s edge, and 0.42 higher in HSE06 (20 and 14% of G₀W₀'s gap). DD-PBE0's and HISS's differed from the RPA's by 2 and 4% of it (root mean squares). No energy or level of this defect in an amorphous film was compared with a measurement, so those and their trends with composition are unchecked. In crystals, the enthalpies of making Zn₃N₂, GaN and InN from their metals' oxides and N₂, with O₂ given off, were compared with measured ones, at 298 K and with r²SCAN's harmonic modes. HSE06's were 8% too low (0.39 eV for each N; a root mean square), which misses our bar of 0.2 eV, DD-PBE0's 8%, r²SCAN's 6% and HISS's 3%. HSE06's changes between metals were off by 22% of the measured changes, within our bar of 50%. In crystalline ZnO, the (0/−1) level's depth under the conduction edge was compared with a measured optical threshold. HSE06's was 45% too shallow (0.95 eV), which misses our bar of 0.3 eV, r²SCAN's 72%, DD-PBE0's 30% and HISS's 27%, though a threshold can overstate a level's depth. There HSE06 puts most of the neutral form's hole on N, as is observed. The level's change between oxides is unchecked. HSE06's gap of amorphous InGaZnO₄ is 21% under measured ones, and DD-PBE0's and HISS's are 8 to 9% over."], "members": [{"member": "In:Ga:Zn = 1:0:1, cooled at 10 K/ps", "note": "Over 14 of 14 sites, with a standard error of about 0.08.", "r²SCAN": 0.71, "HSE06": 1.48, "DD-PBE0": 1.85, "HISS": 2.09}, {"member": "In:Ga:Zn = 5:1:6, cooled at 10 K/ps", "note": "Over 14 of 14 sites, with a standard error of about 0.10.", "r²SCAN": 0.87, "HSE06": 1.64, "DD-PBE0": 2.07, "HISS": 2.24, "HSE06, relaxed": 1.67}, {"member": "In:Ga:Zn = 2:1:3, cooled at 10 K/ps", "note": "Over 12 of 14 sites, with a standard error of about 0.12.", "r²SCAN": 0.81, "HSE06": 1.58, "DD-PBE0": 2.04, "HISS": 2.23, "HSE06, relaxed": 1.61}, {"member": "In:Ga:Zn = 1:1:2, cooled at 30 K/ps", "note": "Over 15 of 16 sites, with a standard error of about 0.08.", "r²SCAN": 0.7, "HSE06": 1.46, "DD-PBE0": 2.04, "HISS": 2.08, "HSE06, relaxed": 1.49}, {"member": "In:Ga:Zn = 0:1:1, cooled at 10 K/ps", "note": "Over 16 of 16 sites, with a standard error of about 0.08.", "r²SCAN": 0.87, "HSE06": 1.7, "DD-PBE0": 2.47, "HISS": 2.34, "HSE06, relaxed": 1.72}], "agreement": {"margin": 0.17, "all methods": {"on_each_member's_sign": {"agree": 5, "disagree": 0}, "on_each_pair's_order": {"agree": 0, "disagree": 0, "too_close_to_tell": 10}}, "HSE06 against r²SCAN": {"on_each_member's_sign": {"agree": 5, "disagree": 0}, "on_each_pair's_order": {"agree": 0, "disagree": 0, "too_close_to_tell": 10}, "mean_difference": 0.78, "mean_absolute_difference_as_percent_of_the_mean_size": 98.5, "mean_absolute_difference_in_changes_between_members_as_percent_of_their_mean_size": null}, "DD-PBE0 against r²SCAN": {"on_each_member's_sign": {"agree": 5, "disagree": 0}, "on_each_pair's_order": {"agree": 0, "disagree": 0, "too_close_to_tell": 10}, "mean_difference": 1.3, "mean_absolute_difference_as_percent_of_the_mean_size": 164.4, "mean_absolute_difference_in_changes_between_members_as_percent_of_their_mean_size": null}, "HISS against r²SCAN": {"on_each_member's_sign": {"agree": 5, "disagree": 0}, "on_each_pair's_order": {"agree": 0, "disagree": 0, "too_close_to_tell": 10}, "mean_difference": 1.4, "mean_absolute_difference_as_percent_of_the_mean_size": 177.3, "mean_absolute_difference_in_changes_between_members_as_percent_of_their_mean_size": null}, "HSE06, relaxed against r²SCAN": {"on_each_member's_sign": {"agree": 4, "disagree": 0}, "on_each_pair's_order": {"agree": 0, "disagree": 0, "too_close_to_tell": 6}, "mean_difference": 0.81, "mean_absolute_difference_as_percent_of_the_mean_size": 99.7, "mean_absolute_difference_in_changes_between_members_as_percent_of_their_mean_size": null}}}, {"quantity": "the mean over sites of the correlation energy U, which is the second electron's level less the first's, in eV", "methods_and_checks": ["Plane-wave PAW DFT in our DFT code, in periodic amorphous cells of about 72 metal atoms that a learned potential quenched and r²SCAN relaxed. r²SCAN found the structures, and the hybrids are single points there. DD-PBE0 has 1/ε∞ of exact exchange, and HISS is a double range-separated hybrid. Each site is an O that was chosen at random, apart from its cell's others. \"HSE06, relaxed\" is no single point, but has each structure converged again in HSE06. At each charge DFT relaxed starting structures about the site. Where a first round of those gave a form of the wanted sort, with an even number of electrons, a learned potential proposed more. The lowest form of that sort was taken, which needn't be the lowest in the cell. Where hops were searched, it then settled, step by step, into any lower minimum that it reaches with its charge kept, either over less than 0.2 eV or, if that minimum is no hop away, by a way no higher than its lowest hop. The film wasn't annealed about it. At −1 it's the ion N³⁻ at the chosen O's site, or within 2.5 Å of it. At 0 that N has one hole, and at +1 it's bonded to a neighbouring O, wherever the two then lie. A lone N with two holes, or one that is bonded to several O, wasn't searched. A single hole counts as trapped if two atoms have at least 0.45 of its spin in r²SCAN, by Hirshfeld's moments. r²SCAN tends to spread a hole, and to distort the film too little about it. It may find none where a hybrid would, and the hybrids' single points may bind one too weakly. That, or a missed form, would make the correlation energy U too low. A formation energy has the Fermi level at the same method's conduction edge, counts N from ½N₂ and O from ½O₂ at rest, and has Kumagai and Oba's correction for a charge's images. A level (q/q′) is the Fermi level at which those charges' lowest forms tie. Unless they say otherwise, levels are counted from the same method's conduction edge in the perfect cell, with its atoms at rest, so a positive one is in the band. The valence edge is that cell's highest filled level, and a level under it means that the holes would rather be in the band. Two charges' forms may lie at different places, and what is calculated from both then includes the energy of that move. A site that has no such form, as one that traps nothing, has no value. Two sites that lead to one form count once. The methods share their sites, so they can agree on a difference that is only the sites' scatter. At 30 sites of ten such defects in three compositions, r²SCAN's search was repeated with up to twice the starts and other random shakes. Of their 55 forms, 51 kept their energy within 0.05 eV. The other four differed by 0.3 to 0.5 eV (20 to 35% of r²SCAN's mean gap), two each way, so a search can miss a lower form. In cells four times as large, relaxed again in r²SCAN at the lower cutoff and with no new search, 55 formation energies moved by 0.13 eV, and 39 levels by 0.12 (root mean squares; both about 9% of that gap). Those of charged added O, of two holes and of two trapped electrons moved by up to 0.5. At the same structures, 16 r²SCAN levels differed in VASP by 0.04 eV, and 47 formation energies by 0.08 (root mean squares; 3 and 6% of that gap). From each method's conduction edge, 27 two-electron levels of added O, and of N, F or Cl in an O's place, lay on average 0.60 eV higher in r²SCAN than in the RPA with G₀W₀'s edge, and 0.42 higher in HSE06 (20 and 14% of G₀W₀'s gap). DD-PBE0's and HISS's differed from the RPA's by 2 and 4% of it (root mean squares). No energy or level of this defect in an amorphous film was compared with a measurement, so those and their trends with composition are unchecked. In crystals, the enthalpies of making Zn₃N₂, GaN and InN from their metals' oxides and N₂, with O₂ given off, were compared with measured ones, at 298 K and with r²SCAN's harmonic modes. HSE06's were 8% too low (0.39 eV for each N; a root mean square), which misses our bar of 0.2 eV, DD-PBE0's 8%, r²SCAN's 6% and HISS's 3%. HSE06's changes between metals were off by 22% of the measured changes, within our bar of 50%. In crystalline ZnO, the (0/−1) level's depth under the conduction edge was compared with a measured optical threshold. HSE06's was 45% too shallow (0.95 eV), which misses our bar of 0.3 eV, r²SCAN's 72%, DD-PBE0's 30% and HISS's 27%, though a threshold can overstate a level's depth. There HSE06 puts most of the neutral form's hole on N, as is observed. The level's change between oxides is unchecked. HSE06's gap of amorphous InGaZnO₄ is 21% under measured ones, and DD-PBE0's and HISS's are 8 to 9% over."], "members": [{"member": "In:Ga:Zn = 1:0:1, cooled at 10 K/ps", "note": "Over 14 of 14 sites, with a standard error of about 0.15.", "r²SCAN": 0.28, "HSE06": -0.02, "DD-PBE0": -0.01, "HISS": 0.25}, {"member": "In:Ga:Zn = 5:1:6, cooled at 10 K/ps", "note": "Over 14 of 14 sites, with a standard error of about 0.14.", "r²SCAN": 0.25, "HSE06": -0.04, "DD-PBE0": -0.02, "HISS": 0.24, "HSE06, relaxed": -0.04}, {"member": "In:Ga:Zn = 2:1:3, cooled at 10 K/ps", "note": "Over 12 of 14 sites, with a standard error of about 0.09.", "r²SCAN": 0.25, "HSE06": -0.07, "DD-PBE0": -0.04, "HISS": 0.22, "HSE06, relaxed": -0.06}, {"member": "In:Ga:Zn = 1:1:2, cooled at 30 K/ps", "note": "Over 15 of 16 sites, with a standard error of about 0.12.", "r²SCAN": 0.36, "HSE06": 0.03, "DD-PBE0": 0.08, "HISS": 0.3, "HSE06, relaxed": 0.04}, {"member": "In:Ga:Zn = 0:1:1, cooled at 10 K/ps", "note": "Over 16 of 16 sites, with a standard error of about 0.10.", "r²SCAN": 0.65, "HSE06": 0.35, "DD-PBE0": 0.44, "HISS": 0.64, "HSE06, relaxed": 0.35}], "agreement": {"margin": 0.21, "all methods": {"on_each_member's_sign": {"agree": 1, "disagree": 0, "too_close_to_tell": 4}, "on_each_pair's_order": {"agree": 4, "disagree": 0, "too_close_to_tell": 6}}, "HSE06 against r²SCAN": {"on_each_member's_sign": {"agree": 1, "disagree": 0, "too_close_to_tell": 4}, "on_each_pair's_order": {"agree": 4, "disagree": 0, "too_close_to_tell": 6}, "mean_difference": -0.308, "mean_absolute_difference_as_percent_of_the_mean_size": 86.0, "mean_absolute_difference_in_changes_between_members_as_percent_of_their_mean_size": null}, "DD-PBE0 against r²SCAN": {"on_each_member's_sign": {"agree": 1, "disagree": 0, "too_close_to_tell": 4}, "on_each_pair's_order": {"agree": 4, "disagree": 0, "too_close_to_tell": 6}, "mean_difference": -0.268, "mean_absolute_difference_as_percent_of_the_mean_size": 74.9, "mean_absolute_difference_in_changes_between_members_as_percent_of_their_mean_size": null}, "HISS against r²SCAN": {"on_each_member's_sign": {"agree": 5, "disagree": 0}, "on_each_pair's_order": {"agree": 4, "disagree": 0, "too_close_to_tell": 6}, "mean_difference": -0.028, "mean_absolute_difference_as_percent_of_the_mean_size": 7.8, "mean_absolute_difference_in_changes_between_members_as_percent_of_their_mean_size": null}, "HSE06, relaxed against r²SCAN": {"on_each_member's_sign": {"agree": 1, "disagree": 0, "too_close_to_tell": 3}, "on_each_pair's_order": {"agree": 3, "disagree": 0, "too_close_to_tell": 3}, "mean_difference": -0.305, "mean_absolute_difference_as_percent_of_the_mean_size": 80.8, "mean_absolute_difference_in_changes_between_members_as_percent_of_their_mean_size": 7.6}}}, {"quantity": "the mean over sites of the formation energy at charge +1, in eV", "methods_and_checks": ["Plane-wave PAW DFT in our DFT code, in periodic amorphous cells of about 72 metal atoms that a learned potential quenched and r²SCAN relaxed. r²SCAN found the structures, and the hybrids are single points there. DD-PBE0 has 1/ε∞ of exact exchange, and HISS is a double range-separated hybrid. Each site is an O that was chosen at random, apart from its cell's others. \"HSE06, relaxed\" is no single point, but has each structure converged again in HSE06. At each charge DFT relaxed starting structures about the site. Where a first round of those gave a form of the wanted sort, with an even number of electrons, a learned potential proposed more. The lowest form of that sort was taken, which needn't be the lowest in the cell. Where hops were searched, it then settled, step by step, into any lower minimum that it reaches with its charge kept, either over less than 0.2 eV or, if that minimum is no hop away, by a way no higher than its lowest hop. The film wasn't annealed about it. At −1 it's the ion N³⁻ at the chosen O's site, or within 2.5 Å of it. At 0 that N has one hole, and at +1 it's bonded to a neighbouring O, wherever the two then lie. A lone N with two holes, or one that is bonded to several O, wasn't searched. A single hole counts as trapped if two atoms have at least 0.45 of its spin in r²SCAN, by Hirshfeld's moments. r²SCAN tends to spread a hole, and to distort the film too little about it. It may find none where a hybrid would, and the hybrids' single points may bind one too weakly. That, or a missed form, would make the correlation energy U too low. A formation energy has the Fermi level at the same method's conduction edge, counts N from ½N₂ and O from ½O₂ at rest, and has Kumagai and Oba's correction for a charge's images. A level (q/q′) is the Fermi level at which those charges' lowest forms tie. Unless they say otherwise, levels are counted from the same method's conduction edge in the perfect cell, with its atoms at rest, so a positive one is in the band. The valence edge is that cell's highest filled level, and a level under it means that the holes would rather be in the band. Two charges' forms may lie at different places, and what is calculated from both then includes the energy of that move. A site that has no such form, as one that traps nothing, has no value. Two sites that lead to one form count once. The methods share their sites, so they can agree on a difference that is only the sites' scatter. At 30 sites of ten such defects in three compositions, r²SCAN's search was repeated with up to twice the starts and other random shakes. Of their 55 forms, 51 kept their energy within 0.05 eV. The other four differed by 0.3 to 0.5 eV (20 to 35% of r²SCAN's mean gap), two each way, so a search can miss a lower form. In cells four times as large, relaxed again in r²SCAN at the lower cutoff and with no new search, 55 formation energies moved by 0.13 eV, and 39 levels by 0.12 (root mean squares; both about 9% of that gap). Those of charged added O, of two holes and of two trapped electrons moved by up to 0.5. At the same structures, 16 r²SCAN levels differed in VASP by 0.04 eV, and 47 formation energies by 0.08 (root mean squares; 3 and 6% of that gap). From each method's conduction edge, 27 two-electron levels of added O, and of N, F or Cl in an O's place, lay on average 0.60 eV higher in r²SCAN than in the RPA with G₀W₀'s edge, and 0.42 higher in HSE06 (20 and 14% of G₀W₀'s gap). DD-PBE0's and HISS's differed from the RPA's by 2 and 4% of it (root mean squares). No energy or level of this defect in an amorphous film was compared with a measurement, so those and their trends with composition are unchecked. In crystals, the enthalpies of making Zn₃N₂, GaN and InN from their metals' oxides and N₂, with O₂ given off, were compared with measured ones, at 298 K and with r²SCAN's harmonic modes. HSE06's were 8% too low (0.39 eV for each N; a root mean square), which misses our bar of 0.2 eV, DD-PBE0's 8%, r²SCAN's 6% and HISS's 3%. HSE06's changes between metals were off by 22% of the measured changes, within our bar of 50%. In crystalline ZnO, the (0/−1) level's depth under the conduction edge was compared with a measured optical threshold. HSE06's was 45% too shallow (0.95 eV), which misses our bar of 0.3 eV, r²SCAN's 72%, DD-PBE0's 30% and HISS's 27%, though a threshold can overstate a level's depth. There HSE06 puts most of the neutral form's hole on N, as is observed. The level's change between oxides is unchecked. HSE06's gap of amorphous InGaZnO₄ is 21% under measured ones, and DD-PBE0's and HISS's are 8 to 9% over."], "members": [{"member": "In:Ga:Zn = 1:0:1, cooled at 10 K/ps", "note": "Over 13 of 14 sites, with a standard error of about 0.12.", "r²SCAN": 5.04, "HSE06": 5.15, "DD-PBE0": 5.45, "HISS": 5.81, "HSE06, relaxed": 5.17}, {"member": "In:Ga:Zn = 5:1:6, cooled at 10 K/ps", "note": "Over 14 of 14 sites, with a standard error of about 0.13.", "r²SCAN": 5.01, "HSE06": 5.15, "DD-PBE0": 5.49, "HISS": 5.82, "HSE06, relaxed": 5.17}, {"member": "In:Ga:Zn = 2:1:3, cooled at 10 K/ps", "note": "Over 14 of 14 sites, with a standard error of about 0.14.", "r²SCAN": 5.11, "HSE06": 5.23, "DD-PBE0": 5.59, "HISS": 5.86, "HSE06, relaxed": 5.25}, {"member": "In:Ga:Zn = 1:1:2, cooled at 30 K/ps", "note": "Over 16 of 16 sites, with a standard error of about 0.13.", "r²SCAN": 5.51, "HSE06": 5.72, "DD-PBE0": 6.19, "HISS": 6.4, "HSE06, relaxed": 5.73}, {"member": "In:Ga:Zn = 0:1:1, cooled at 10 K/ps", "note": "Over 16 of 16 sites, with a standard error of about 0.10.", "r²SCAN": 5.96, "HSE06": 6.21, "DD-PBE0": 6.82, "HISS": 6.88, "HSE06, relaxed": 6.21}], "agreement": {"margin": 0.19, "all methods": {"on_each_member's_sign": {"agree": 5, "disagree": 0}, "on_each_pair's_order": {"agree": 7, "disagree": 0, "too_close_to_tell": 3}}, "HSE06 against r²SCAN": {"on_each_member's_sign": {"agree": 5, "disagree": 0}, "on_each_pair's_order": {"agree": 7, "disagree": 0, "too_close_to_tell": 3}, "mean_difference": 0.166, "mean_absolute_difference_as_percent_of_the_mean_size": 3.1, "mean_absolute_difference_in_changes_between_members_as_percent_of_their_mean_size": 15.6}, "DD-PBE0 against r²SCAN": {"on_each_member's_sign": {"agree": 5, "disagree": 0}, "on_each_pair's_order": {"agree": 7, "disagree": 0, "too_close_to_tell": 3}, "mean_difference": 0.582, "mean_absolute_difference_as_percent_of_the_mean_size": 10.9, "mean_absolute_difference_in_changes_between_members_as_percent_of_their_mean_size": 46.4}, "HISS against r²SCAN": {"on_each_member's_sign": {"agree": 5, "disagree": 0}, "on_each_pair's_order": {"agree": 7, "disagree": 0, "too_close_to_tell": 3}, "mean_difference": 0.828, "mean_absolute_difference_as_percent_of_the_mean_size": 15.5, "mean_absolute_difference_in_changes_between_members_as_percent_of_their_mean_size": 19.4}, "HSE06, relaxed against r²SCAN": {"on_each_member's_sign": {"agree": 5, "disagree": 0}, "on_each_pair's_order": {"agree": 7, "disagree": 0, "too_close_to_tell": 3}, "mean_difference": 0.18, "mean_absolute_difference_as_percent_of_the_mean_size": 3.4, "mean_absolute_difference_in_changes_between_members_as_percent_of_their_mean_size": 13.5}}}, {"quantity": "the mean over sites of the formation energy at charge 0, in eV", "methods_and_checks": ["Plane-wave PAW DFT in our DFT code, in periodic amorphous cells of about 72 metal atoms that a learned potential quenched and r²SCAN relaxed. r²SCAN found the structures, and the hybrids are single points there. DD-PBE0 has 1/ε∞ of exact exchange, and HISS is a double range-separated hybrid. Each site is an O that was chosen at random, apart from its cell's others. \"HSE06, relaxed\" is no single point, but has each structure converged again in HSE06. At each charge DFT relaxed starting structures about the site. Where a first round of those gave a form of the wanted sort, with an even number of electrons, a learned potential proposed more. The lowest form of that sort was taken, which needn't be the lowest in the cell. Where hops were searched, it then settled, step by step, into any lower minimum that it reaches with its charge kept, either over less than 0.2 eV or, if that minimum is no hop away, by a way no higher than its lowest hop. The film wasn't annealed about it. At −1 it's the ion N³⁻ at the chosen O's site, or within 2.5 Å of it. At 0 that N has one hole, and at +1 it's bonded to a neighbouring O, wherever the two then lie. A lone N with two holes, or one that is bonded to several O, wasn't searched. A single hole counts as trapped if two atoms have at least 0.45 of its spin in r²SCAN, by Hirshfeld's moments. r²SCAN tends to spread a hole, and to distort the film too little about it. It may find none where a hybrid would, and the hybrids' single points may bind one too weakly. That, or a missed form, would make the correlation energy U too low. A formation energy has the Fermi level at the same method's conduction edge, counts N from ½N₂ and O from ½O₂ at rest, and has Kumagai and Oba's correction for a charge's images. A level (q/q′) is the Fermi level at which those charges' lowest forms tie. Unless they say otherwise, levels are counted from the same method's conduction edge in the perfect cell, with its atoms at rest, so a positive one is in the band. The valence edge is that cell's highest filled level, and a level under it means that the holes would rather be in the band. Two charges' forms may lie at different places, and what is calculated from both then includes the energy of that move. A site that has no such form, as one that traps nothing, has no value. Two sites that lead to one form count once. The methods share their sites, so they can agree on a difference that is only the sites' scatter. At 30 sites of ten such defects in three compositions, r²SCAN's search was repeated with up to twice the starts and other random shakes. Of their 55 forms, 51 kept their energy within 0.05 eV. The other four differed by 0.3 to 0.5 eV (20 to 35% of r²SCAN's mean gap), two each way, so a search can miss a lower form. In cells four times as large, relaxed again in r²SCAN at the lower cutoff and with no new search, 55 formation energies moved by 0.13 eV, and 39 levels by 0.12 (root mean squares; both about 9% of that gap). Those of charged added O, of two holes and of two trapped electrons moved by up to 0.5. At the same structures, 16 r²SCAN levels differed in VASP by 0.04 eV, and 47 formation energies by 0.08 (root mean squares; 3 and 6% of that gap). From each method's conduction edge, 27 two-electron levels of added O, and of N, F or Cl in an O's place, lay on average 0.60 eV higher in r²SCAN than in the RPA with G₀W₀'s edge, and 0.42 higher in HSE06 (20 and 14% of G₀W₀'s gap). DD-PBE0's and HISS's differed from the RPA's by 2 and 4% of it (root mean squares). No energy or level of this defect in an amorphous film was compared with a measurement, so those and their trends with composition are unchecked. In crystals, the enthalpies of making Zn₃N₂, GaN and InN from their metals' oxides and N₂, with O₂ given off, were compared with measured ones, at 298 K and with r²SCAN's harmonic modes. HSE06's were 8% too low (0.39 eV for each N; a root mean square), which misses our bar of 0.2 eV, DD-PBE0's 8%, r²SCAN's 6% and HISS's 3%. HSE06's changes between metals were off by 22% of the measured changes, within our bar of 50%. In crystalline ZnO, the (0/−1) level's depth under the conduction edge was compared with a measured optical threshold. HSE06's was 45% too shallow (0.95 eV), which misses our bar of 0.3 eV, r²SCAN's 72%, DD-PBE0's 30% and HISS's 27%, though a threshold can overstate a level's depth. There HSE06 puts most of the neutral form's hole on N, as is observed. The level's change between oxides is unchecked. HSE06's gap of amorphous InGaZnO₄ is 21% under measured ones, and DD-PBE0's and HISS's are 8 to 9% over."], "members": [{"member": "In:Ga:Zn = 1:0:1, cooled at 10 K/ps", "note": "Over 12 of 14 sites, with a standard error of about 0.08.", "r²SCAN": 4.6, "HSE06": 4.71, "DD-PBE0": 4.71, "HISS": 4.81, "HSE06, relaxed": 4.69}, {"member": "In:Ga:Zn = 5:1:6, cooled at 10 K/ps", "note": "Over 14 of 14 sites, with a standard error of about 0.06.", "r²SCAN": 4.57, "HSE06": 4.68, "DD-PBE0": 4.69, "HISS": 4.78, "HSE06, relaxed": 4.67}, {"member": "In:Ga:Zn = 2:1:3, cooled at 10 K/ps", "note": "Over 12 of 14 sites, with a standard error of about 0.06.", "r²SCAN": 4.6, "HSE06": 4.72, "DD-PBE0": 4.73, "HISS": 4.82, "HSE06, relaxed": 4.71}, {"member": "In:Ga:Zn = 1:1:2, cooled at 30 K/ps", "note": "Over 15 of 16 sites, with a standard error of about 0.05.", "r²SCAN": 4.52, "HSE06": 4.67, "DD-PBE0": 4.69, "HISS": 4.78, "HSE06, relaxed": 4.65}, {"member": "In:Ga:Zn = 0:1:1, cooled at 10 K/ps", "note": "Over 16 of 16 sites, with a standard error of about 0.05.", "r²SCAN": 4.48, "HSE06": 4.62, "DD-PBE0": 4.64, "HISS": 4.71, "HSE06, relaxed": 4.61}], "agreement": {"margin": 0.11, "all methods": {"on_each_member's_sign": {"agree": 5, "disagree": 0}, "on_each_pair's_order": {"agree": 0, "disagree": 0, "too_close_to_tell": 10}}, "HSE06 against r²SCAN": {"on_each_member's_sign": {"agree": 5, "disagree": 0}, "on_each_pair's_order": {"agree": 0, "disagree": 0, "too_close_to_tell": 10}, "mean_difference": 0.126, "mean_absolute_difference_as_percent_of_the_mean_size": 2.8, "mean_absolute_difference_in_changes_between_members_as_percent_of_their_mean_size": null}, "DD-PBE0 against r²SCAN": {"on_each_member's_sign": {"agree": 5, "disagree": 0}, "on_each_pair's_order": {"agree": 0, "disagree": 0, "too_close_to_tell": 10}, "mean_difference": 0.138, "mean_absolute_difference_as_percent_of_the_mean_size": 3.0, "mean_absolute_difference_in_changes_between_members_as_percent_of_their_mean_size": null}, "HISS against r²SCAN": {"on_each_member's_sign": {"agree": 5, "disagree": 0}, "on_each_pair's_order": {"agree": 0, "disagree": 0, "too_close_to_tell": 10}, "mean_difference": 0.226, "mean_absolute_difference_as_percent_of_the_mean_size": 5.0, "mean_absolute_difference_in_changes_between_members_as_percent_of_their_mean_size": null}, "HSE06, relaxed against r²SCAN": {"on_each_member's_sign": {"agree": 5, "disagree": 0}, "on_each_pair's_order": {"agree": 0, "disagree": 0, "too_close_to_tell": 10}, "mean_difference": 0.112, "mean_absolute_difference_as_percent_of_the_mean_size": 2.5, "mean_absolute_difference_in_changes_between_members_as_percent_of_their_mean_size": null}}}, {"quantity": "the mean over sites of the formation energy at charge −1, in eV", "methods_and_checks": ["Plane-wave PAW DFT in our DFT code, in periodic amorphous cells of about 72 metal atoms that a learned potential quenched and r²SCAN relaxed. r²SCAN found the structures, and the hybrids are single points there. DD-PBE0 has 1/ε∞ of exact exchange, and HISS is a double range-separated hybrid. Each site is an O that was chosen at random, apart from its cell's others. \"HSE06, relaxed\" is no single point, but has each structure converged again in HSE06. At each charge DFT relaxed starting structures about the site. Where a first round of those gave a form of the wanted sort, with an even number of electrons, a learned potential proposed more. The lowest form of that sort was taken, which needn't be the lowest in the cell. Where hops were searched, it then settled, step by step, into any lower minimum that it reaches with its charge kept, either over less than 0.2 eV or, if that minimum is no hop away, by a way no higher than its lowest hop. The film wasn't annealed about it. At −1 it's the ion N³⁻ at the chosen O's site, or within 2.5 Å of it. At 0 that N has one hole, and at +1 it's bonded to a neighbouring O, wherever the two then lie. A lone N with two holes, or one that is bonded to several O, wasn't searched. A single hole counts as trapped if two atoms have at least 0.45 of its spin in r²SCAN, by Hirshfeld's moments. r²SCAN tends to spread a hole, and to distort the film too little about it. It may find none where a hybrid would, and the hybrids' single points may bind one too weakly. That, or a missed form, would make the correlation energy U too low. A formation energy has the Fermi level at the same method's conduction edge, counts N from ½N₂ and O from ½O₂ at rest, and has Kumagai and Oba's correction for a charge's images. A level (q/q′) is the Fermi level at which those charges' lowest forms tie. Unless they say otherwise, levels are counted from the same method's conduction edge in the perfect cell, with its atoms at rest, so a positive one is in the band. The valence edge is that cell's highest filled level, and a level under it means that the holes would rather be in the band. Two charges' forms may lie at different places, and what is calculated from both then includes the energy of that move. A site that has no such form, as one that traps nothing, has no value. Two sites that lead to one form count once. The methods share their sites, so they can agree on a difference that is only the sites' scatter. At 30 sites of ten such defects in three compositions, r²SCAN's search was repeated with up to twice the starts and other random shakes. Of their 55 forms, 51 kept their energy within 0.05 eV. The other four differed by 0.3 to 0.5 eV (20 to 35% of r²SCAN's mean gap), two each way, so a search can miss a lower form. In cells four times as large, relaxed again in r²SCAN at the lower cutoff and with no new search, 55 formation energies moved by 0.13 eV, and 39 levels by 0.12 (root mean squares; both about 9% of that gap). Those of charged added O, of two holes and of two trapped electrons moved by up to 0.5. At the same structures, 16 r²SCAN levels differed in VASP by 0.04 eV, and 47 formation energies by 0.08 (root mean squares; 3 and 6% of that gap). From each method's conduction edge, 27 two-electron levels of added O, and of N, F or Cl in an O's place, lay on average 0.60 eV higher in r²SCAN than in the RPA with G₀W₀'s edge, and 0.42 higher in HSE06 (20 and 14% of G₀W₀'s gap). DD-PBE0's and HISS's differed from the RPA's by 2 and 4% of it (root mean squares). No energy or level of this defect in an amorphous film was compared with a measurement, so those and their trends with composition are unchecked. In crystals, the enthalpies of making Zn₃N₂, GaN and InN from their metals' oxides and N₂, with O₂ given off, were compared with measured ones, at 298 K and with r²SCAN's harmonic modes. HSE06's were 8% too low (0.39 eV for each N; a root mean square), which misses our bar of 0.2 eV, DD-PBE0's 8%, r²SCAN's 6% and HISS's 3%. HSE06's changes between metals were off by 22% of the measured changes, within our bar of 50%. In crystalline ZnO, the (0/−1) level's depth under the conduction edge was compared with a measured optical threshold. HSE06's was 45% too shallow (0.95 eV), which misses our bar of 0.3 eV, r²SCAN's 72%, DD-PBE0's 30% and HISS's 27%, though a threshold can overstate a level's depth. There HSE06 puts most of the neutral form's hole on N, as is observed. The level's change between oxides is unchecked. HSE06's gap of amorphous InGaZnO₄ is 21% under measured ones, and DD-PBE0's and HISS's are 8 to 9% over."], "members": [{"member": "In:Ga:Zn = 1:0:1, cooled at 10 K/ps", "note": "Over 14 of 14 sites, with a standard error of about 0.05.", "r²SCAN": 4.43, "HSE06": 4.23, "DD-PBE0": 3.95, "HISS": 4.06}, {"member": "In:Ga:Zn = 5:1:6, cooled at 10 K/ps", "note": "Over 14 of 14 sites, with a standard error of about 0.08.", "r²SCAN": 4.39, "HSE06": 4.17, "DD-PBE0": 3.86, "HISS": 3.98, "HSE06, relaxed": 4.12}, {"member": "In:Ga:Zn = 2:1:3, cooled at 10 K/ps", "note": "Over 14 of 14 sites, with a standard error of about 0.09.", "r²SCAN": 4.29, "HSE06": 4.07, "DD-PBE0": 3.75, "HISS": 3.92, "HSE06, relaxed": 4.03}, {"member": "In:Ga:Zn = 1:1:2, cooled at 30 K/ps", "note": "Over 16 of 16 sites, with a standard error of about 0.07.", "r²SCAN": 3.86, "HSE06": 3.63, "DD-PBE0": 3.25, "HISS": 3.47, "HSE06, relaxed": 3.6}, {"member": "In:Ga:Zn = 0:1:1, cooled at 10 K/ps", "note": "Over 16 of 16 sites, with a standard error of about 0.07.", "r²SCAN": 3.64, "HSE06": 3.38, "DD-PBE0": 2.9, "HISS": 3.19, "HSE06, relaxed": 3.36}], "agreement": {"margin": 0.12, "all methods": {"on_each_member's_sign": {"agree": 5, "disagree": 0}, "on_each_pair's_order": {"agree": 8, "disagree": 0, "too_close_to_tell": 2}}, "HSE06 against r²SCAN": {"on_each_member's_sign": {"agree": 5, "disagree": 0}, "on_each_pair's_order": {"agree": 8, "disagree": 0, "too_close_to_tell": 2}, "mean_difference": -0.226, "mean_absolute_difference_as_percent_of_the_mean_size": 5.5, "mean_absolute_difference_in_changes_between_members_as_percent_of_their_mean_size": 6.2}, "DD-PBE0 against r²SCAN": {"on_each_member's_sign": {"agree": 5, "disagree": 0}, "on_each_pair's_order": {"agree": 8, "disagree": 0, "too_close_to_tell": 2}, "mean_difference": -0.58, "mean_absolute_difference_as_percent_of_the_mean_size": 14.1, "mean_absolute_difference_in_changes_between_members_as_percent_of_their_mean_size": 28.4}, "HISS against r²SCAN": {"on_each_member's_sign": {"agree": 5, "disagree": 0}, "on_each_pair's_order": {"agree": 8, "disagree": 0, "too_close_to_tell": 2}, "mean_difference": -0.398, "mean_absolute_difference_as_percent_of_the_mean_size": 9.7, "mean_absolute_difference_in_changes_between_members_as_percent_of_their_mean_size": 9.5}, "HSE06, relaxed against r²SCAN": {"on_each_member's_sign": {"agree": 4, "disagree": 0}, "on_each_pair's_order": {"agree": 5, "disagree": 0, "too_close_to_tell": 1}, "mean_difference": -0.267, "mean_absolute_difference_as_percent_of_the_mean_size": 6.6, "mean_absolute_difference_in_changes_between_members_as_percent_of_their_mean_size": 2.6}}}, {"quantity": "the mean over sites of the energy of filling the same site's vacancy from ½N₂, from charge 0 to −1, with electrons at the conduction edge, in eV", "methods_and_checks": ["Plane-wave PAW DFT in our DFT code, in periodic amorphous cells of about 72 metal atoms that a learned potential quenched and r²SCAN relaxed. r²SCAN found the structures, and the hybrids are single points there. DD-PBE0 has 1/ε∞ of exact exchange, and HISS is a double range-separated hybrid. Each site is an O that was chosen at random, apart from its cell's others. \"HSE06, relaxed\" is no single point, but has each structure converged again in HSE06. At each charge DFT relaxed starting structures about the site. Where a first round of those gave a form of the wanted sort, with an even number of electrons, a learned potential proposed more. The lowest form of that sort was taken, which needn't be the lowest in the cell. Where hops were searched, it then settled, step by step, into any lower minimum that it reaches with its charge kept, either over less than 0.2 eV or, if that minimum is no hop away, by a way no higher than its lowest hop. The film wasn't annealed about it. At −1 it's the ion N³⁻ at the chosen O's site, or within 2.5 Å of it. At 0 that N has one hole, and at +1 it's bonded to a neighbouring O, wherever the two then lie. A lone N with two holes, or one that is bonded to several O, wasn't searched. A single hole counts as trapped if two atoms have at least 0.45 of its spin in r²SCAN, by Hirshfeld's moments. r²SCAN tends to spread a hole, and to distort the film too little about it. It may find none where a hybrid would, and the hybrids' single points may bind one too weakly. That, or a missed form, would make the correlation energy U too low. A formation energy has the Fermi level at the same method's conduction edge, counts N from ½N₂ and O from ½O₂ at rest, and has Kumagai and Oba's correction for a charge's images. A level (q/q′) is the Fermi level at which those charges' lowest forms tie. Unless they say otherwise, levels are counted from the same method's conduction edge in the perfect cell, with its atoms at rest, so a positive one is in the band. The valence edge is that cell's highest filled level, and a level under it means that the holes would rather be in the band. Two charges' forms may lie at different places, and what is calculated from both then includes the energy of that move. A site that has no such form, as one that traps nothing, has no value. Two sites that lead to one form count once. The methods share their sites, so they can agree on a difference that is only the sites' scatter. At 30 sites of ten such defects in three compositions, r²SCAN's search was repeated with up to twice the starts and other random shakes. Of their 55 forms, 51 kept their energy within 0.05 eV. The other four differed by 0.3 to 0.5 eV (20 to 35% of r²SCAN's mean gap), two each way, so a search can miss a lower form. In cells four times as large, relaxed again in r²SCAN at the lower cutoff and with no new search, 55 formation energies moved by 0.13 eV, and 39 levels by 0.12 (root mean squares; both about 9% of that gap). Those of charged added O, of two holes and of two trapped electrons moved by up to 0.5. At the same structures, 16 r²SCAN levels differed in VASP by 0.04 eV, and 47 formation energies by 0.08 (root mean squares; 3 and 6% of that gap). From each method's conduction edge, 27 two-electron levels of added O, and of N, F or Cl in an O's place, lay on average 0.60 eV higher in r²SCAN than in the RPA with G₀W₀'s edge, and 0.42 higher in HSE06 (20 and 14% of G₀W₀'s gap). DD-PBE0's and HISS's differed from the RPA's by 2 and 4% of it (root mean squares). No energy or level of this defect in an amorphous film was compared with a measurement, so those and their trends with composition are unchecked. In crystals, the enthalpies of making Zn₃N₂, GaN and InN from their metals' oxides and N₂, with O₂ given off, were compared with measured ones, at 298 K and with r²SCAN's harmonic modes. HSE06's were 8% too low (0.39 eV for each N; a root mean square), which misses our bar of 0.2 eV, DD-PBE0's 8%, r²SCAN's 6% and HISS's 3%. HSE06's changes between metals were off by 22% of the measured changes, within our bar of 50%. In crystalline ZnO, the (0/−1) level's depth under the conduction edge was compared with a measured optical threshold. HSE06's was 45% too shallow (0.95 eV), which misses our bar of 0.3 eV, r²SCAN's 72%, DD-PBE0's 30% and HISS's 27%, though a threshold can overstate a level's depth. There HSE06 puts most of the neutral form's hole on N, as is observed. The level's change between oxides is unchecked. HSE06's gap of amorphous InGaZnO₄ is 21% under measured ones, and DD-PBE0's and HISS's are 8 to 9% over."], "members": [{"member": "In:Ga:Zn = 1:0:1, cooled at 10 K/ps", "note": "Over 11 of 14 sites, with a standard error of about 0.11. Those that have it needn't be typical.", "r²SCAN": 1.05, "HSE06": 1.06, "DD-PBE0": 0.76, "HISS": 0.42}, {"member": "In:Ga:Zn = 5:1:6, cooled at 10 K/ps", "note": "Over 12 of 14 sites, with a standard error of about 0.11.", "r²SCAN": 1.27, "HSE06": 1.27, "DD-PBE0": 0.93, "HISS": 0.67, "HSE06, relaxed": 1.23}, {"member": "In:Ga:Zn = 2:1:3, cooled at 10 K/ps", "note": "Over 11 of 14 sites, with a standard error of about 0.14. Those that have it needn't be typical.", "r²SCAN": 0.85, "HSE06": 0.84, "DD-PBE0": 0.48, "HISS": 0.21, "HSE06, relaxed": 0.81}, {"member": "In:Ga:Zn = 1:1:2, cooled at 30 K/ps", "note": "Over 13 of 16 sites, with a standard error of about 0.14.", "r²SCAN": 0.35, "HSE06": 0.27, "DD-PBE0": -0.19, "HISS": -0.38, "HSE06, relaxed": 0.24}, {"member": "In:Ga:Zn = 0:1:1, cooled at 10 K/ps", "note": "Over 16 of 16 sites, with a standard error of about 0.14.", "r²SCAN": -0.3, "HSE06": -0.42, "DD-PBE0": -1.01, "HISS": -1.03, "HSE06, relaxed": -0.43}], "agreement": {"margin": 0.2, "all methods": {"on_each_member's_sign": {"agree": 4, "disagree": 1}, "on_each_pair's_order": {"agree": 8, "disagree": 0, "too_close_to_tell": 2}}, "HSE06 against r²SCAN": {"on_each_member's_sign": {"agree": 5, "disagree": 0}, "on_each_pair's_order": {"agree": 9, "disagree": 0, "too_close_to_tell": 1}, "mean_difference": -0.04, "mean_absolute_difference_as_percent_of_the_mean_size": 5.8, "mean_absolute_difference_in_changes_between_members_as_percent_of_their_mean_size": 8.9}, "DD-PBE0 against r²SCAN": {"on_each_member's_sign": {"agree": 4, "disagree": 0, "too_close_to_tell": 1}, "on_each_pair's_order": {"agree": 8, "disagree": 0, "too_close_to_tell": 2}, "mean_difference": -0.45, "mean_absolute_difference_as_percent_of_the_mean_size": 58.9, "mean_absolute_difference_in_changes_between_members_as_percent_of_their_mean_size": 27.1}, "HISS against r²SCAN": {"on_each_member's_sign": {"agree": 4, "disagree": 1}, "on_each_pair's_order": {"agree": 9, "disagree": 0, "too_close_to_tell": 1}, "mean_difference": -0.666, "mean_absolute_difference_as_percent_of_the_mean_size": 87.2, "mean_absolute_difference_in_changes_between_members_as_percent_of_their_mean_size": 9.4}, "HSE06, relaxed against r²SCAN": {"on_each_member's_sign": {"agree": 4, "disagree": 0}, "on_each_pair's_order": {"agree": 6, "disagree": 0}, "mean_difference": -0.08, "mean_absolute_difference_as_percent_of_the_mean_size": 11.6, "mean_absolute_difference_in_changes_between_members_as_percent_of_their_mean_size": 6.5}}}, {"quantity": "the mean over sites of the energy of filling the same site's vacancy from ½N₂, from charge +2 to −1, with electrons at the conduction edge, in eV", "methods_and_checks": ["Plane-wave PAW DFT in our DFT code, in periodic amorphous cells of about 72 metal atoms that a learned potential quenched and r²SCAN relaxed. r²SCAN found the structures, and the hybrids are single points there. DD-PBE0 has 1/ε∞ of exact exchange, and HISS is a double range-separated hybrid. Each site is an O that was chosen at random, apart from its cell's others. \"HSE06, relaxed\" is no single point, but has each structure converged again in HSE06. At each charge DFT relaxed starting structures about the site. Where a first round of those gave a form of the wanted sort, with an even number of electrons, a learned potential proposed more. The lowest form of that sort was taken, which needn't be the lowest in the cell. Where hops were searched, it then settled, step by step, into any lower minimum that it reaches with its charge kept, either over less than 0.2 eV or, if that minimum is no hop away, by a way no higher than its lowest hop. The film wasn't annealed about it. At −1 it's the ion N³⁻ at the chosen O's site, or within 2.5 Å of it. At 0 that N has one hole, and at +1 it's bonded to a neighbouring O, wherever the two then lie. A lone N with two holes, or one that is bonded to several O, wasn't searched. A single hole counts as trapped if two atoms have at least 0.45 of its spin in r²SCAN, by Hirshfeld's moments. r²SCAN tends to spread a hole, and to distort the film too little about it. It may find none where a hybrid would, and the hybrids' single points may bind one too weakly. That, or a missed form, would make the correlation energy U too low. A formation energy has the Fermi level at the same method's conduction edge, counts N from ½N₂ and O from ½O₂ at rest, and has Kumagai and Oba's correction for a charge's images. A level (q/q′) is the Fermi level at which those charges' lowest forms tie. Unless they say otherwise, levels are counted from the same method's conduction edge in the perfect cell, with its atoms at rest, so a positive one is in the band. The valence edge is that cell's highest filled level, and a level under it means that the holes would rather be in the band. Two charges' forms may lie at different places, and what is calculated from both then includes the energy of that move. A site that has no such form, as one that traps nothing, has no value. Two sites that lead to one form count once. The methods share their sites, so they can agree on a difference that is only the sites' scatter. At 30 sites of ten such defects in three compositions, r²SCAN's search was repeated with up to twice the starts and other random shakes. Of their 55 forms, 51 kept their energy within 0.05 eV. The other four differed by 0.3 to 0.5 eV (20 to 35% of r²SCAN's mean gap), two each way, so a search can miss a lower form. In cells four times as large, relaxed again in r²SCAN at the lower cutoff and with no new search, 55 formation energies moved by 0.13 eV, and 39 levels by 0.12 (root mean squares; both about 9% of that gap). Those of charged added O, of two holes and of two trapped electrons moved by up to 0.5. At the same structures, 16 r²SCAN levels differed in VASP by 0.04 eV, and 47 formation energies by 0.08 (root mean squares; 3 and 6% of that gap). From each method's conduction edge, 27 two-electron levels of added O, and of N, F or Cl in an O's place, lay on average 0.60 eV higher in r²SCAN than in the RPA with G₀W₀'s edge, and 0.42 higher in HSE06 (20 and 14% of G₀W₀'s gap). DD-PBE0's and HISS's differed from the RPA's by 2 and 4% of it (root mean squares). No energy or level of this defect in an amorphous film was compared with a measurement, so those and their trends with composition are unchecked. In crystals, the enthalpies of making Zn₃N₂, GaN and InN from their metals' oxides and N₂, with O₂ given off, were compared with measured ones, at 298 K and with r²SCAN's harmonic modes. HSE06's were 8% too low (0.39 eV for each N; a root mean square), which misses our bar of 0.2 eV, DD-PBE0's 8%, r²SCAN's 6% and HISS's 3%. HSE06's changes between metals were off by 22% of the measured changes, within our bar of 50%. In crystalline ZnO, the (0/−1) level's depth under the conduction edge was compared with a measured optical threshold. HSE06's was 45% too shallow (0.95 eV), which misses our bar of 0.3 eV, r²SCAN's 72%, DD-PBE0's 30% and HISS's 27%, though a threshold can overstate a level's depth. There HSE06 puts most of the neutral form's hole on N, as is observed. The level's change between oxides is unchecked. HSE06's gap of amorphous InGaZnO₄ is 21% under measured ones, and DD-PBE0's and HISS's are 8 to 9% over."], "members": [{"member": "In:Ga:Zn = 1:0:1, cooled at 10 K/ps", "note": "Over 13 of 14 sites, with a standard error of about 0.16.", "r²SCAN": 1.74, "HSE06": 1.4, "DD-PBE0": 0.51, "HISS": 0.13}, {"member": "In:Ga:Zn = 5:1:6, cooled at 10 K/ps", "note": "Over 12 of 14 sites, with a standard error of about 0.18.", "r²SCAN": 1.84, "HSE06": 1.43, "DD-PBE0": 0.45, "HISS": 0.2, "HSE06, relaxed": 1.32}, {"member": "In:Ga:Zn = 2:1:3, cooled at 10 K/ps", "note": "Over 10 of 14 sites, with a standard error of about 0.22. Those that have it needn't be typical.", "r²SCAN": 1.49, "HSE06": 1.1, "DD-PBE0": 0.07, "HISS": -0.12, "HSE06, relaxed": 1.0}, {"member": "In:Ga:Zn = 1:1:2, cooled at 30 K/ps", "note": "Over 13 of 16 sites, with a standard error of about 0.16.", "r²SCAN": 0.33, "HSE06": -0.18, "DD-PBE0": -1.46, "HISS": -1.43, "HSE06, relaxed": -0.26}, {"member": "In:Ga:Zn = 0:1:1, cooled at 10 K/ps", "note": "Over 16 of 16 sites, with a standard error of about 0.24.", "r²SCAN": -0.98, "HSE06": -1.64, "DD-PBE0": -3.25, "HISS": -2.89, "HSE06, relaxed": -1.69}], "agreement": {"margin": 0.34, "all methods": {"on_each_member's_sign": {"agree": 1, "disagree": 0, "too_close_to_tell": 4}, "on_each_pair's_order": {"agree": 7, "disagree": 0, "too_close_to_tell": 3}}, "HSE06 against r²SCAN": {"on_each_member's_sign": {"agree": 4, "disagree": 0, "too_close_to_tell": 1}, "on_each_pair's_order": {"agree": 7, "disagree": 0, "too_close_to_tell": 3}, "mean_difference": -0.462, "mean_absolute_difference_as_percent_of_the_mean_size": 36.2, "mean_absolute_difference_in_changes_between_members_as_percent_of_their_mean_size": 10.8}, "DD-PBE0 against r²SCAN": {"on_each_member's_sign": {"agree": 3, "disagree": 0, "too_close_to_tell": 2}, "on_each_pair's_order": {"agree": 8, "disagree": 0, "too_close_to_tell": 2}, "mean_difference": -1.62, "mean_absolute_difference_as_percent_of_the_mean_size": 127.0, "mean_absolute_difference_in_changes_between_members_as_percent_of_their_mean_size": 35.2}, "HISS against r²SCAN": {"on_each_member's_sign": {"agree": 1, "disagree": 0, "too_close_to_tell": 4}, "on_each_pair's_order": {"agree": 7, "disagree": 0, "too_close_to_tell": 3}, "mean_difference": -1.71, "mean_absolute_difference_as_percent_of_the_mean_size": 133.7, "mean_absolute_difference_in_changes_between_members_as_percent_of_their_mean_size": 10.6}, "HSE06, relaxed against r²SCAN": {"on_each_member's_sign": {"agree": 3, "disagree": 0, "too_close_to_tell": 1}, "on_each_pair's_order": {"agree": 5, "disagree": 0, "too_close_to_tell": 1}, "mean_difference": -0.578, "mean_absolute_difference_as_percent_of_the_mean_size": 49.8, "mean_absolute_difference_in_changes_between_members_as_percent_of_their_mean_size": 7.6}}}]}